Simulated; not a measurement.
{"formula": "Cu3(CO3)2(OH)2", "space_group": "P2_1/c", "property": "magnetic ordering temperature, exchange couplings and magnons", "method": {"name": "r²SCAN+U (U = 3 eV on Cu) fit to collinear orders' energies, with a classical Monte Carlo", "program": "The DFT code and UppASD 6.0.2", "known_error": "Our tests had too few crystals with such spins to give its error."}, "notes": ["These values belong to the calculated collinear order, which may well not be the real one, and another order would have others.", "The couplings are from the energies of collinear orders, with the relaxed crystal held. 23 runs were made, in cells of up to 60 atoms. The k-meshes have 18 to 36 points.", "Without a U, this fit gave KCuF₃ five times its measured temperature, so with spins on Cu its temperatures may be far too high.", "The model leaves out anisotropy, which can hold a collinear order against a small gain.", "The Curie–Weiss temperature is much rougher than an ordering temperature, and can have the wrong sign where couplings compete.", "A coupling's neighbours are the number of such pairs that an atom of its first site has, on average.", "With the same couplings, quantum spins S would have mean-field and Curie–Weiss temperatures (S + 1)/S times as large as these classical ones.", "With a U the couplings and magnons may still be too strong. Classical spins order too low, which can hide that in the temperature.", "An element's sites are numbered as they come in the structure.", "The remaining notes are on the crystal's structure and ground state.", "In our tests on ten oxides and oxychlorides of divalent Cu, the gap in r²SCAN with a U missed measured ones by 0.4 eV on average, and was from 1.0 too narrow to 0.4 too wide.", "r²SCAN+U can choose the wrong magnetic order, or give one to a crystal that really has none."], "caution": "Some of these results are doubtful; see the notes after them.", "values": {"neel_temperature_K": null, "mean_field_temperature_K": null, "curie_weiss_temperature_K": -11, "model_keeps_the_order": false, "magnon_bandwidth_meV": null, "mean_spins_with_what_they_induce_μB": {"Cu1": 1.0, "Cu2": 1.0}, "chief_couplings": [{"pair": "Cu2–Cu2", "distance_Å": 3.0, "neighbours": 1, "spins": "opposed", "J_meV": -3.7}, {"pair": "Cu2–Cu2", "distance_Å": 3.08, "neighbours": 1, "spins": "opposed", "J_meV": -0.18}, {"pair": "Cu2–Cu2", "distance_Å": 5.1, "neighbours": 2, "spins": "parallel", "J_meV": 0.29}, {"pair": "Cu2–Cu2", "distance_Å": 5.95, "neighbours": 2, "spins": "opposed", "J_meV": 0.15}, {"pair": "Cu1–Cu2", "distance_Å": 3.29, "neighbours": 2, "spins": "half opposed", "J_meV": -0.36}, {"pair": "Cu1–Cu2", "distance_Å": 3.3, "neighbours": 2, "spins": "half opposed", "J_meV": -0.45}, {"pair": "Cu1–Cu2", "distance_Å": 4.55, "neighbours": 2, "spins": "half opposed", "J_meV": 0.31}, {"pair": "Cu1–Cu2", "distance_Å": 4.86, "neighbours": 2, "spins": "half opposed", "J_meV": -0.15}]}, "measured": ["The measured magnetic order is antiferromagnetic, at low temperature (quoted by Cong et al., arXiv:1402.1306, 2014).", "The measured Néel temperature is 1.88 K, by ultrasonic measurements, on a single crystal (Cong et al., arXiv:1402.1306, 2014).", "A real order can be non-collinear, or repeat over a longer distance than any of the few arrangements that are calculated.", "Measured: Curie-Weiss temperature -10 K (monoclinic)."], "structure": {"cell": {"a": 5, "b": 5.865, "c": 10.371, "beta": 92.38}, "sites": [["Cu", "2a", 0, 0, 0], ["Cu", "4e", 0.2522, 0.0016, 0.5833], ["H", "4e", 0.1817, 0.7003, 0.8711], ["C", "4e", 0.3303, 0.1975, 0.8181], ["O", "4e", 0.0725, 0.6883, 0.9464], ["O", "4e", 0.1053, 0.0952, 0.8311], ["O", "4e", 0.4326, 0.203, 0.7073], ["O", "4e", 0.4491, 0.2086, 0.4168]], "relaxed_in": "r²SCAN+U (U = 3 eV on Cu)", "starting_structure": "a measured one from the Crystallography Open Database"}, "ground_state": {"method": "r²SCAN+U", "program": "dft", "energy_above_hull_meV_per_atom": 0, "magnetic_order": "antiferromagnetic", "kind_of_order_is_decided_in_this_method": false}, "notes_on_the_results": {"notes": ["They are fitted to E = −Σ J e·e over pairs of unit vectors, so a positive J favours parallel spins. There are 16 couplings, out to 6.0 Å, which take in those of longer bonds. Of the couplings, 8 are too small to tell from none, and taken as none. The fit misses the energies by 0.06 meV per spin, where those energies span 3.9 meV per spin. So large a misfit could hide weak couplings that matter, so the results are rough.", "All of one atom's couplings add up to: Cu1 0.00, Cu2 +4.17 meV. In such a sum each counts as positive where it favours this order. In the model, parallel spins lie 2.8 meV per spin above this order, with the structure held.", "Cooled in UppASD, the model ends in a spiral or canted state, 0.19 meV per spin below this order. That gain is 11.9% of the cooled state's energy. In that state the Cu1–Cu2 pairs at 3.30 Å that are parallel in this order have a mean cosine of −0.27, and the Cu1–Cu2 pairs at 4.55 Å that are opposed in this order have a mean cosine of +0.88.", "In a classical Monte Carlo (UppASD) the cooled state orders at 2.0 K, against 17 K in mean field. Since that state isn't the collinear order that was calculated, neither of its temperatures is given as a value.", "The remaining notes are on the crystal's structure and ground state.", "The magnetic order is undecided, since the lowest states are too close to rank with confidence."]}, "run_times": {"this_property": ["r²SCAN+U single point, 23 runs (spin-polarised): from 12 s (30 atoms, 36 k-points) to 51 s (60 atoms, 20 k-points) on 16 vCPUs (AMD EPYC), summing to 9.7 min.", "UppASD, classical Heisenberg Monte Carlo temperature scan with the model's ground state (6 spins and 28 couplings per cell, supercells of some thousands of spins): 23 s on 16 vCPUs (Intel Xeon).", "Together these used 2.7 vCPU-hours."]}}